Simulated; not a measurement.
{"material": "amorphous B₁O₀.₆N₀.₆ on monolayer WS₂", "family": "amorphous insulators on monolayer channels", "design": {"channel": "WS2", "host": "B", "guest": null, "share": 0.3, "nitrogen": 0.5}, "what": "one periodic stack of amorphous B₁O₀.₆N₀.₆ and monolayer WS₂, with two interfaces", "formula": "W12B74H8N46O46S24", "method": "A stack is periodic, with one perfect trigonal prismatic sheet of 12 formula units between the two faces of a film of the insulator. The film was melted and quenched alone by the learned potential PET-MAD, with every mass set to 25 u, and four hydrogens on each face, which extra anions balance (two H₂O in an oxide). Restraints kept it within 21 Å, the anions apart, and each hydrogen on an anion near its face. That potential, with D3's dispersion, laid the sheet on the film and set the stack's height. Then r²SCAN+rVV10 relaxed its atoms for up to about eight steps at Γ, and r²SCAN at one other k-point lined up the sheet and the film's middle by the potentials at their atoms. The insulator's edges are medians over 6 cells of the glass alone, which PET-MAD quenched and r²SCAN relaxed. They are from PBE0 with 1/ε∞ of exact exchange, in one snapshot of PET-MAD's zero-point and 300 K vibrations. The sheet is cut from the 2H crystal, as r²SCAN+rVV10 relaxes that. Its edges are the free sheet's in HSE06, each moved as spin–orbit coupling moves r²SCAN's. The code is our DFT code, but for the crystal, the spin–orbit shifts and the glass's ε∞, which are VASP's.", "check_against_measurements": {"summary": "This method failed its check, against 20 barriers for holes by photoemission on MoS₂ and WS₂ of one or more layers. A change of insulator was 1.31 eV off (root mean square), where 0.5 was allowed and predicting no change gives 1.28. The values were 1.0 eV off, and the worst, one each of TiO₂ and ZnO, 2.5 eV. Three changes of channel on silica were 0.95 eV off, against 0.57. Six conduction edges by internal photoemission were from 0.4 eV too low to 1.4 eV too high. These figures are from before hydrogen was tethered to the anions in the melt. The channel's gap, which the barrier for electrons subtracts, is unchecked, as are the density, the permittivity and the bonds.", "properties": {}}, "caveats": ["The barriers rest on the dipoles of the film's faces, which the potential and the assumed amount of hydrogen set, and the standard errors leave that out. The potential feels no long-range field, and nothing keeps a film unpolarised. So a stack's barriers are for the film's middle, between faces whose own can differ by 2 eV. An insulator that is grown on a sheet may meet it quite differently, and its screening of the sheet's gap isn't included.", "A stack has a gap if r²SCAN gives it over 0.3 eV at its one k-point. The others are averaged in, and the mean is unsound if they are the majority.", "By our own rule, a cell is partly crystallised if its cations' strongest Bragg peak is over half a perfect crystal's. Glassy ones have 0.15 to 0.4 of it, and some lie between.", "The hybrid's gaps of these glasses can miss those of real films by about 2 eV either way. Silica's is 9.9 eV against a measured 8.9 (Afanas'ev and Stesmans, 2000).", "The quick quench leaves defects in some films, such as molecules of water, or silicon with under four anions."], "this_stack": {"electron_barrier_ev": 2.536, "hole_barrier_ev": 2.274, "r2scan_gap_at_one_k_point_ev": 2.465}, "mean_of_all_stacks": {"electron_barrier_ev": 2.355, "hole_barrier_ev": 2.454, "percent_with_a_gap": 62.5}, "partly_crystallised": false, "strongest_bragg_peak_of_the_cations": 0.151, "closest_pair_across_without_hydrogen": {"atoms": "S–B", "angstrom": 3.08}, "hydrogens_on_no_anion": 0, "oxygens_with_two_or_more_hydrogens": 0, "quench_ps": 14.7, "structure_from_learned_potential": {"lattice_angstrom": [[10.97, 0.0, 0.0], [-5.485, 9.5, 0.0], [0.0, 0.0, 27.76]], "sites_fractional": [["W", 0.1712, 0.6749, 0.0547], ["S", 0.8386, 0.3409, 0.9989], ["S", 0.8387, 0.3421, 0.1115], ["W", 0.3387, 0.0086, 0.055], ["S", 0.0051, 0.6749, 0.9986], ["S", 0.0052, 0.6755, 0.111], ["W", 0.1722, 0.1753, 0.0555], ["S", 0.8391, 0.8428, 0.9989], ["S", 0.8384, 0.8402, 0.1117], ["W", 0.3389, 0.5079, 0.0546], ["S", 0.0046, 0.1735, 0.9995], ["S", 0.0063, 0.176, 0.1124], ["W", 0.505, 0.8411, 0.0551], ["S", 0.1716, 0.5079, 0.9986], ["S", 0.1722, 0.5089, 0.1107], ["W", 0.5052, 0.3412, 0.055], ["S", 0.1722, 0.009, 0.9991], ["S", 0.1714, 0.0077, 0.1115], ["W", 0.6721, 0.6745, 0.0548], ["S", 0.3384, 0.3409, 0.9985], ["S", 0.3391, 0.3426, 0.1112], ["W", 0.8395, 0.008, 0.0563], ["S", 0.5055, 0.675, 0.9983], ["S", 0.5055, 0.6744, 0.1107], ["W", 0.6717, 0.1748, 0.0555], ["S", 0.3387, 0.8417, 0.9985], ["S", 0.3369, 0.8408, 0.1107], ["W", 0.8386, 0.5081, 0.055], ["S", 0.5058, 0.1746, 0.9986], ["S", 0.5048, 0.1747, 0.1116], ["W", 0.0052, 0.8416, 0.055], ["S", 0.6723, 0.5077, 0.9986], ["S", 0.672, 0.5082, 0.1113], ["W", 0.005, 0.3408, 0.0552], ["S", 0.6746, 0.0087, 0.0005], ["S", 0.671, 0.0078, 0.1117], ["B", 0.6141, 0.9831, 0.8443], ["B", 0.9832, 0.3205, 0.6675], ["N", 0.3578, 0.0543, 0.8636], ["B", 0.5782, 0.0485, 0.7632], ["O", 0.0905, 0.1217, 0.5781], ["N", 0.158, 0.3349, 0.8914], ["B", 0.3841, 0.7949, 0.4695], ["O", 0.4099, 0.8218, 0.3252], ["B", 0.5642, 0.3282, 0.6313], ["B", 0.9021, 0.0948, 0.5101], ["N", 0.8216, 0.0772, 0.404], ["B", 0.9128, 0.7521, 0.549], ["O", 0.1213, 0.2815, 0.3151], ["B", 0.7875, 0.3977, 0.3176], ["B", 0.6765, 0.0166, 0.3947], ["B", 0.3528, 0.8946, 0.3047], ["B", 0.6982, 0.349, 0.4639], ["O", 0.28, 0.7554, 0.4361], ["O", 0.148, 0.3548, 0.2339], ["B", 0.009, 0.7249, 0.6008], ["O", 0.9486, 0.1467, 0.2541], ["O", 0.7859, 0.9481, 0.3005], ["B", 0.3809, 0.9866, 0.8217], ["N", 0.9711, 0.2637, 0.7143], ["O", 0.8112, 0.6307, 0.4273], ["B", 0.3418, 0.6488, 0.6023], ["B", 0.7766, 0.702, 0.4606], ["N", 0.5794, 0.2077, 0.6478], ["B", 0.0027, 0.1374, 0.6103], ["O", 0.6491, 0.3226, 0.4182], ["O", 0.0089, 0.1938, 0.7821], ["N", 0.8858, 0.1995, 0.5345], ["O", 0.1034, 0.9006, 0.8927], ["B", 0.9673, 0.8298, 0.8769], ["B", 0.1605, 0.8755, 0.7576], ["N", 0.42, 0.0464, 0.3014], ["N", 0.9392, 0.8109, 0.5989], ["B", 0.4614, 0.3769, 0.2588], ["N", 0.5865, 0.8637, 0.3892], ["B", 0.6773, 0.2397, 0.3878], ["N", 0.3384, 0.4981, 0.294], ["N", 0.1782, 0.8009, 0.7172], ["B", 0.7479, 0.8527, 0.6995], ["B", 0.6497, 0.3367, 0.8442], ["N", 0.227, 0.1594, 0.8687], ["N", 0.6985, 0.0788, 0.6096], ["O", 0.7584, 0.2891, 0.3479], ["O", 0.6905, 0.0355, 0.7492], ["B", 0.6183, 0.4213, 0.7116], ["B", 0.8194, 0.3577, 0.8208], ["N", 0.7687, 0.3007, 0.5595], ["O", 0.2638, 0.9258, 0.7913], ["B", 0.2549, 0.3908, 0.3273], ["N", 0.73, 0.3765, 0.7107], ["O", 0.6138, 0.098, 0.396], ["N", 0.6997, 0.7741, 0.4536], ["N", 0.4212, 0.8017, 0.7101], ["O", 0.0024, 0.541, 0.2109], ["O", 0.2203, 0.8219, 0.2828], ["B", 0.7844, 0.1817, 0.5739], ["B", 0.8379, 0.2928, 0.5157], ["O", 0.0535, 0.0838, 0.7106], ["B", 0.1612, 0.3962, 0.604], ["N", 0.911, 0.8812, 0.8387], ["B", 0.7226, 0.8034, 0.3054], ["O", 0.5613, 0.5116, 0.2816], ["N", 0.5854, 0.9777, 0.8933], ["O", 0.5606, 0.4155, 0.6666], ["N", 0.0804, 0.691, 0.636], ["B", 0.8701, 0.4706, 0.6924], ["N", 0.571, 0.3594, 0.5812], ["B", 0.3994, 0.713, 0.2104], ["B", 0.214, 0.0235, 0.8765], ["O", 0.8665, 0.4062, 0.2778], ["B", 0.4359, 0.9566, 0.5466], ["O", 0.3808, 0.389, 0.2242], ["O", 0.424, 0.7742, 0.6248], ["N", 0.5096, 0.9865, 0.8088], ["O", 0.7983, 0.9601, 0.5192], ["N", 0.0745, 0.7568, 0.4068], ["N", 0.8774, 0.0059, 0.62], ["B", 0.8595, 0.6085, 0.8474], ["B", 0.1702, 0.8904, 0.2542], ["B", 0.1571, 0.1611, 0.4695], ["B", 0.3735, 0.195, 0.8573], ["N", 0.8739, 0.8522, 0.6835], ["B", 0.9404, 0.8161, 0.7986], ["O", 0.7362, 0.4855, 0.3264], ["N", 0.8334, 0.7524, 0.5094], ["N", 0.4758, 0.8479, 0.2143], ["N", 0.7388, 0.9726, 0.8273], ["O", 0.8905, 0.6875, 0.8884], ["B", 0.5156, 0.8048, 0.3439], ["N", 0.5589, 0.4391, 0.754], ["O", 0.4705, 0.4712, 0.5243], ["B", 0.8996, 0.8858, 0.6313], ["B", 0.9875, 0.9374, 0.7179], ["B", 0.0588, 0.7039, 0.6871], ["B", 0.9246, 0.1033, 0.4306], ["O", 0.8159, 0.3294, 0.4717], ["O", 0.4743, 0.7419, 0.4639], ["B", 0.3784, 0.102, 0.2608], ["B", 0.4287, 0.1734, 0.3221], ["B", 0.4996, 0.8131, 0.6681], ["B", 0.669, 0.3426, 0.5515], ["N", 0.2281, 0.1627, 0.4255], ["N", 0.6537, 0.87, 0.6656], ["B", 0.2968, 0.0887, 0.4055], ["B", 0.492, 0.5844, 0.3], ["O", 0.7434, 0.8554, 0.7501], ["B", 0.3016, 0.2601, 0.3865], ["N", 0.7967, 0.7325, 0.295], ["N", 0.4002, 0.8803, 0.5095], ["N", 0.6398, 0.3814, 0.5046], ["N", 0.2488, 0.3711, 0.5707], ["N", 0.8309, 0.5925, 0.2473], ["N", 0.0423, 0.2783, 0.6273], ["B", 0.0807, 0.556, 0.635], ["O", 0.907, 0.6774, 0.8043], ["O", 0.2647, 0.0198, 0.2326], ["B", 0.1157, 0.1967, 0.8772], ["B", 0.7358, 0.5751, 0.29], ["B", 0.7391, 0.9827, 0.6314], ["O", 0.6876, 0.2389, 0.8285], ["B", 0.8744, 0.9911, 0.8473], ["B", 0.0206, 0.1723, 0.7326], ["B", 0.3778, 0.488, 0.5532], ["B", 0.7225, 0.9497, 0.776], ["O", 0.9685, 0.1042, 0.8746], ["O", 0.4659, 0.0403, 0.5838], ["N", 0.5062, 0.3211, 0.8407], ["N", 0.9638, 0.4409, 0.6613], ["B", 0.9592, 0.2831, 0.7662], ["O", 0.3332, 0.5777, 0.2102], ["B", 0.8257, 0.0181, 0.2576], ["O", 0.2359, 0.2004, 0.5107], ["N", 0.7906, 0.4575, 0.8466], ["B", 0.5774, 0.1035, 0.616], ["B", 0.1952, 0.2303, 0.5537], ["O", 0.5501, 0.1297, 0.7321], ["O", 0.3025, 0.3788, 0.3721], ["B", 0.0648, 0.2531, 0.2708], ["O", 0.9326, 0.6103, 0.707], ["B", 0.6275, 0.2294, 0.6978], ["B", 0.523, 0.3855, 0.7959], ["O", 0.756, 0.9728, 0.2158], ["B", 0.3106, 0.462, 0.2407], ["B", 0.2161, 0.8273, 0.4205], ["O", 0.0317, 0.8461, 0.248], ["O", 0.2988, 0.9721, 0.4172], ["N", 0.1944, 0.5407, 0.6138], ["B", 0.5846, 0.7882, 0.4329], ["O", 0.9837, 0.676, 0.5531], ["B", 0.9446, 0.6903, 0.4149], ["N", 0.0092, 0.1245, 0.4707], ["O", 0.4138, 0.6192, 0.5679], ["N", 0.5702, 0.7229, 0.3172], ["N", 0.3715, 0.1873, 0.3658], ["B", 0.9006, 0.7391, 0.2605], ["B", 0.9, 0.5115, 0.2441], ["N", 0.4481, 0.2501, 0.2757], ["B", 0.7715, 0.8384, 0.4984], ["B", 0.5452, 0.4085, 0.5346], ["N", 0.0348, 0.8891, 0.7582], ["O", 0.9247, 0.364, 0.7936], ["B", 0.3047, 0.8017, 0.7132], ["H", 0.652, 0.911, 0.2178], ["H", 0.4738, 0.922, 0.1934], ["H", 0.0476, 0.4862, 0.2156], ["H", 0.1232, 0.3155, 0.2014], ["H", 0.5091, 0.9934, 0.9066], ["H", 0.257, 0.4022, 0.9019], ["H", 0.6489, 0.9744, 0.9187], ["H", 0.0877, 0.3631, 0.9016]]}, "structure_after_r2scan": {"lattice_angstrom": [[10.97, 0.0, 0.0], [-5.485, 9.5, 0.0], [0.0, 0.0, 27.76]], "sites_fractional": [["W", 0.1976, 0.7718, 0.0565], ["S", 0.8644, 0.4382, 0.0001], ["S", 0.8633, 0.4374, 0.1133], ["W", 0.3641, 0.1049, 0.0563], ["S", 0.0305, 0.771, 0.0004], ["S", 0.0313, 0.7715, 0.1135], ["W", 0.198, 0.2713, 0.0564], ["S", 0.8644, 0.9383, 0.0002], ["S", 0.8642, 0.9373, 0.1135], ["W", 0.3645, 0.6046, 0.0564], ["S", 0.03, 0.2709, 0.0005], ["S", 0.0317, 0.2717, 0.1135], ["W", 0.5312, 0.938, 0.0568], ["S", 0.1971, 0.6044, 1.0], ["S", 0.1979, 0.6056, 0.1126], ["W", 0.5312, 0.4381, 0.0562], ["S", 0.1971, 0.1045, 0.9998], ["S", 0.198, 0.1049, 0.1132], ["W", 0.6979, 0.7711, 0.0566], ["S", 0.3643, 0.4379, 0.9997], ["S", 0.3652, 0.438, 0.1126], ["W", 0.864, 0.1043, 0.0572], ["S", 0.5313, 0.7713, 0.0001], ["S", 0.5316, 0.7708, 0.113], ["W", 0.6975, 0.2713, 0.0566], ["S", 0.3647, 0.9381, 0.9999], ["S", 0.3645, 0.939, 0.1128], ["W", 0.8644, 0.6046, 0.0568], ["S", 0.5313, 0.2713, 0.9997], ["S", 0.5305, 0.2714, 0.113], ["W", 0.0311, 0.938, 0.0567], ["S", 0.6985, 0.605, 0.9999], ["S", 0.6973, 0.6043, 0.1132], ["W", 0.0305, 0.4381, 0.0568], ["S", 0.6985, 0.1052, 0.0007], ["S", 0.6971, 0.1049, 0.1135], ["B", 0.629, 0.9709, 0.843], ["B", 0.9962, 0.309, 0.6655], ["N", 0.3694, 0.0408, 0.8601], ["B", 0.5932, 0.0355, 0.7619], ["O", 0.0972, 0.1063, 0.576], ["N", 0.1724, 0.3275, 0.8827], ["B", 0.3619, 0.7591, 0.4718], ["O", 0.3782, 0.7938, 0.3313], ["B", 0.5736, 0.3139, 0.6305], ["B", 0.8944, 0.0676, 0.5098], ["N", 0.8026, 0.0351, 0.4041], ["B", 0.9159, 0.7391, 0.5473], ["O", 0.0693, 0.2504, 0.3203], ["B", 0.7771, 0.3728, 0.3179], ["B", 0.6577, 0.9787, 0.3954], ["B", 0.3291, 0.8712, 0.3092], ["B", 0.7012, 0.324, 0.4631], ["O", 0.2512, 0.7235, 0.4417], ["O", 0.0932, 0.3196, 0.2386], ["B", 0.0179, 0.7125, 0.5973], ["O", 0.8842, 0.1236, 0.2612], ["O", 0.7363, 0.9084, 0.3017], ["B", 0.3935, 0.9702, 0.8193], ["N", 0.9831, 0.2485, 0.7118], ["O", 0.7961, 0.6084, 0.4284], ["B", 0.3534, 0.6337, 0.6], ["B", 0.762, 0.6779, 0.4625], ["N", 0.5892, 0.1938, 0.6465], ["B", 0.0112, 0.124, 0.6082], ["O", 0.6473, 0.2939, 0.418], ["O", 0.0203, 0.1748, 0.7792], ["N", 0.8912, 0.1799, 0.5343], ["O", 0.1158, 0.8923, 0.892], ["B", 0.9806, 0.817, 0.8755], ["B", 0.1732, 0.8638, 0.7548], ["N", 0.4115, 0.0213, 0.3003], ["N", 0.948, 0.799, 0.597], ["B", 0.4175, 0.3398, 0.261], ["N", 0.561, 0.8261, 0.3924], ["B", 0.6642, 0.2065, 0.3863], ["N", 0.2861, 0.4654, 0.2963], ["N", 0.1885, 0.7947, 0.7123], ["B", 0.7583, 0.8363, 0.6986], ["B", 0.6653, 0.3249, 0.8401], ["N", 0.2403, 0.1477, 0.8637], ["N", 0.7069, 0.0642, 0.6095], ["O", 0.7371, 0.2549, 0.3442], ["O", 0.7056, 0.022, 0.7483], ["B", 0.6358, 0.4128, 0.7105], ["B", 0.8348, 0.3459, 0.817], ["N", 0.779, 0.2871, 0.5592], ["O", 0.2768, 0.9047, 0.7885], ["B", 0.2082, 0.3555, 0.3296], ["N", 0.7447, 0.3647, 0.7087], ["O", 0.601, 0.0658, 0.3949], ["N", 0.675, 0.7399, 0.4581], ["N", 0.4299, 0.7906, 0.7076], ["O", 0.0243, 0.5477, 0.2191], ["O", 0.1899, 0.8074, 0.2921], ["B", 0.7936, 0.1679, 0.5741], ["B", 0.8431, 0.2722, 0.5152], ["O", 0.0689, 0.0712, 0.7069], ["B", 0.1674, 0.3827, 0.5999], ["N", 0.9244, 0.8669, 0.8369], ["B", 0.6779, 0.7642, 0.3074], ["O", 0.5039, 0.4687, 0.2838], ["N", 0.6001, 0.9642, 0.8923], ["O", 0.5704, 0.4005, 0.6665], ["N", 0.0896, 0.6783, 0.6323], ["B", 0.884, 0.4599, 0.6907], ["N", 0.5788, 0.3444, 0.5803], ["B", 0.3322, 0.6633, 0.2135], ["B", 0.2255, 0.0116, 0.8729], ["O", 0.8755, 0.4004, 0.2822], ["B", 0.4387, 0.934, 0.547], ["O", 0.3166, 0.3324, 0.2303], ["O", 0.435, 0.7585, 0.623], ["N", 0.5237, 0.9718, 0.8072], ["O", 0.7824, 0.9373, 0.5194], ["N", 0.0579, 0.7338, 0.4045], ["N", 0.8867, 0.9934, 0.6191], ["B", 0.8806, 0.5968, 0.8459], ["B", 0.1488, 0.8783, 0.2611], ["B", 0.1434, 0.1291, 0.4668], ["B", 0.3876, 0.1824, 0.8531], ["N", 0.8852, 0.8393, 0.6821], ["B", 0.9582, 0.8044, 0.7971], ["O", 0.7202, 0.4578, 0.3269], ["N", 0.8269, 0.7346, 0.51], ["N", 0.3941, 0.7987, 0.2153], ["N", 0.7531, 0.9596, 0.8261], ["O", 0.904, 0.6742, 0.8871], ["B", 0.4805, 0.7684, 0.348], ["N", 0.5859, 0.4404, 0.7534], ["O", 0.4747, 0.449, 0.5214], ["B", 0.9091, 0.8739, 0.6299], ["B", 0.0002, 0.9256, 0.7157], ["B", 0.0676, 0.695, 0.6832], ["B", 0.9075, 0.0603, 0.4298], ["O", 0.8174, 0.3029, 0.4706], ["O", 0.4413, 0.694, 0.4641], ["B", 0.3662, 0.0747, 0.26], ["B", 0.4167, 0.1485, 0.3197], ["B", 0.5101, 0.7987, 0.6666], ["B", 0.6777, 0.3269, 0.551], ["N", 0.2068, 0.1234, 0.422], ["N", 0.6637, 0.8534, 0.6646], ["B", 0.2841, 0.0579, 0.4024], ["B", 0.4416, 0.5433, 0.3017], ["O", 0.752, 0.8368, 0.7492], ["B", 0.2786, 0.2243, 0.3836], ["N", 0.7644, 0.7046, 0.2974], ["N", 0.3947, 0.8516, 0.5113], ["N", 0.6472, 0.3625, 0.5036], ["N", 0.2508, 0.3561, 0.5653], ["N", 0.8485, 0.5929, 0.2553], ["N", 0.0514, 0.2657, 0.6248], ["B", 0.0916, 0.544, 0.632], ["O", 0.94, 0.6708, 0.8042], ["O", 0.2475, 0.9907, 0.2334], ["B", 0.1307, 0.187, 0.8723], ["B", 0.7502, 0.5645, 0.2951], ["B", 0.7479, 0.9678, 0.6307], ["O", 0.7024, 0.227, 0.8236], ["B", 0.8895, 0.9786, 0.8454], ["B", 0.0323, 0.1565, 0.7293], ["B", 0.3842, 0.4701, 0.55], ["B", 0.7352, 0.9338, 0.7748], ["O", 0.9839, 0.0917, 0.873], ["O", 0.4746, 0.0254, 0.5825], ["N", 0.5213, 0.3087, 0.8377], ["N", 0.9794, 0.4308, 0.6603], ["B", 0.9717, 0.2662, 0.7636], ["O", 0.2922, 0.5311, 0.2099], ["B", 0.7584, 0.9963, 0.2639], ["O", 0.2306, 0.1812, 0.5058], ["N", 0.8067, 0.4457, 0.8434], ["B", 0.5861, 0.0889, 0.6149], ["B", 0.1957, 0.2139, 0.5492], ["O", 0.5664, 0.1177, 0.7308], ["O", 0.2689, 0.3382, 0.3705], ["B", 0.0065, 0.224, 0.2769], ["O", 0.9433, 0.6008, 0.704], ["B", 0.6415, 0.2167, 0.6961], ["B", 0.5401, 0.3809, 0.7942], ["O", 0.6727, 0.9731, 0.2262], ["B", 0.2581, 0.4181, 0.2444], ["B", 0.1982, 0.7995, 0.4208], ["O", 0.0137, 0.8535, 0.2588], ["O", 0.2887, 0.9418, 0.4136], ["N", 0.2044, 0.5282, 0.6104], ["B", 0.5582, 0.7486, 0.4357], ["O", 0.9884, 0.6637, 0.5496], ["B", 0.9294, 0.6664, 0.416], ["N", 0.9947, 0.0869, 0.4698], ["O", 0.4274, 0.601, 0.5674], ["N", 0.5267, 0.6827, 0.3196], ["N", 0.3585, 0.1609, 0.3636], ["B", 0.888, 0.736, 0.2672], ["B", 0.9192, 0.5144, 0.2515], ["N", 0.4336, 0.2223, 0.2731], ["B", 0.7549, 0.813, 0.5006], ["B", 0.552, 0.3901, 0.5329], ["N", 0.0488, 0.8795, 0.7564], ["O", 0.9415, 0.3498, 0.7914], ["B", 0.3144, 0.7937, 0.7089], ["H", 0.5729, 0.8962, 0.2266], ["H", 0.354, 0.8613, 0.2075], ["H", 0.0632, 0.4866, 0.2226], ["H", 0.0631, 0.2789, 0.2065], ["H", 0.5229, 0.9784, 0.9058], ["H", 0.273, 0.403, 0.8877], ["H", 0.6647, 0.9609, 0.9172], ["H", 0.1016, 0.3577, 0.8899]]}, "definitions": "The barrier for holes is the channel's valence edge less the insulator's, and that for electrons is the insulator's conduction edge less the channel's. By our own rule, the glass's valence edge passes over one filled level for every 20 anions, which in oxides usually puts it 0.2 to 0.7 eV under the highest, and with nitrogen can put it further. Its conduction edge passes over up to as many empty levels that are spread over fewer than ten atoms.", "run_times": ["r²SCAN and HSE06 on the channel in our DFT code, 2 runs (3 to 12 atoms): 22 to 28 s each on 16 vCPUs (AMD EPYC, Intel Xeon).", "melt, quench and vibrations of the glass with PET-MAD, 6 runs (143 atoms): 3,389 to 4,560 s each on 4 vCPUs (AMD EPYC).", "r²SCAN relaxation of the glass in our DFT code, 6 runs (143 atoms): 222 to 706 s each on 16 vCPUs (AMD EPYC).", "levels of the glass in our DFT code, once with HSE06 and twice with dielectric-dependent PBE0, 6 runs (143 atoms): 237 to 457 s each on 16 vCPUs (AMD EPYC, Intel Xeon).", "melt and quench of the film with PET-MAD, 16 runs (174 atoms): 1,191 to 3,802 s each on 4 vCPUs (AMD EPYC, Intel Xeon).", "relaxation of the sheet on the film with PET-MAD and D3, 16 runs (210 atoms): 469 to 1,260 s each on 4 vCPUs (AMD EPYC).", "r²SCAN+rVV10 relaxation of the stack in our DFT code, 16 runs (210 atoms): 71 to 200 s each on 16 vCPUs (AMD EPYC, Intel Xeon)."]}